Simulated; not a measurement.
{"formula": "MoNi4Ru", "space_group": "Cmcm", "property": "magnetic ground state among collinear orders", "method": {"name": "r²SCAN", "program": "dft", "known_error": "On metals of V to Ni other than oxides and halides in our tests, it told rightly whether a magnet has a net moment or is an antiferromagnet in 82 of 96, made strong magnets' net moments 14% too large on average, and gave moments to 13 of 22 that have no magnetic order. Its competing phases and elements may have used any of our builds. Put on one zero, their energies agreed within 0.13 meV per atom in nine of ten, but about one magnetic run in fifty ended in another state."}, "notes": ["The moments are spins alone, and a site's is that within a sphere whose radius is about 0.4 of its atom's shortest bond.", "A label such as Ni1 counts that element's sites, in the structure's order.", "The polarisation is averaged over about 0.1 eV.", "Moments that are too large can reverse the polarisation's sign, as they do in iron.", "In our tests r²SCAN made most magnetic metals' net moments too large, a few by over half. A weak moment can be several times too large, and even a large one may not be real."], "caution": "Some of these results are doubtful; see the notes after them.", "structure": {"cell": {"a": 4.975, "b": 13.995, "c": 4.031}, "sites": [["Mo", "4c", 0, 0.1244, 0.25], ["Ni", "8g", 0.246, 0.4584, 0.25], ["Ni", "8g", 0.2489, 0.292, 0.25], ["Ru", "4c", 0, 0.6251, 0.25]], "relaxed_in": "r²SCAN", "starting_structure": "a calculated one from the Alexandria database"}, "values": {"magnetic_order": "ferromagnetic", "kind_of_order_is_decided_in_this_method": false, "net_moment_μB_per_formula_unit": 0.51, "magnetisation_T": 0.085, "site_moments_μB": {"Mo": -0.03, "Ni1": 0.13, "Ni2": 0.15, "Ru": 0.09}, "spin_polarisation_at_fermi_level_percent": 23, "list_of_orders": [{"order": "parallel spins", "energy_meV_per_magnetic_atom": 0}, {"order": "no moments", "energy_meV_per_magnetic_atom": 1.7}]}, "ground_state": {"method": "r²SCAN", "program": "dft", "energy_above_hull_meV_per_atom": 42}, "notes_on_the_results": {"notes": ["By their coarse meshes of k-points, the list's energies can be several meV off.", "The magnetic order is undecided, since the lowest states are too close to rank with confidence. One of them has no moments, and the values are for another. DFT often gives a metal weak moments that the real one lacks, so this one's may not be real.", "This is the lowest state found from eight collinear starts. The list's distances and energies, per Ni or Ru atom, are from rougher runs with fewer k-points, on the structure relaxed from parallel spins. With the two compared states relaxed and with the full k-points, the best other state lies 1.4 meV per Ni or Ru atom higher."]}}